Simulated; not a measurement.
{"property": "binding energies and charge levels of a defect pair", "host": "silicon", "formula": "Si", "space_group": "Fd-3m", "defect": "Sb on a site of Si next to an interstitial N", "symbol": "Sb_Si–N_i", "method": "The defects' values and the gaps are calculated by DFT, and not measured. The main ones are the hybrid HSE06's, with r²SCAN's beside them where those were obtained. The program is the DFT code, a plane-wave PAW code, at 420 eV, with one mean-value k-point in each supercell. In every functional the cell is held at r²SCAN's lattice, and the host's sites and the distances between them are r²SCAN's. At each charge r²SCAN relaxed many starts in the small cell (sites, bonds made or broken, spins and random moves), and the best of those in the main cell. HSE06 then relaxed the best few at the charges that might be stable, with further starts where a carrier might settle on one atom. In the main cell the lowest states' energies add r²SCAN's change from that k-point to a 2×2×2 mesh. Charged cells have Kumagai and Oba's correction (Phys. Rev. B 89, 195205), by our own code, with the static permittivity. Band edges are the perfect crystal's in the same functional, a hybrid's from a coarse mesh plus r²SCAN's change to a fine one, and they aren't shifted to the measured gap. As a check of the size, r²SCAN's lowest structures were relaxed again in the large cell. There is no spin–orbit coupling, dispersion term or vibrational energy. Each run's spin is collinear and fixed. Open shells with no net spin were tried only on dangling bonds in a covalent crystal, or where some moments had turned over by themselves. Holes on separate anions were mostly tried only with parallel spins, so their net spin is undecided.", "known_error": "Against 60 measured levels of pairs, most of them in Si and none a deep one in an oxide, this method's HSE06 missed by 0.09 eV on average and by at most 0.42, so close levels or spins may be in the wrong order, and 14 of the 60 came out metastable or at or beyond a band's edge. Against 18 measured binding energies HSE06 missed by 0.21 eV on average and by at most 0.74, nearly always binding too strongly. Other functionals' values weren't checked against measurements. Levels in wide-gap oxides and nitrides are probably less sure, since they move with the share of exact exchange. The large cell moved about 95% of r²SCAN's levels and bindings by 0.09 eV or less, though it tends to move a layered host's further. Searching 61 defects again, with three times the random moves, found a lower state in HSE06 for 5 of them, by 0.2 to 0.5 eV, and at 7 of 183 stable charges.", "definitions": "The two parts are nearest neighbours of their kinds of site, and an interstitial lies beside its partner or on an atom beside it. A binding energy is the separate parts' energy less the pair's, so it's positive where they attract. At a fixed charge the parts share it in the cheapest way that their counted states allow, which may leave a hole (h⁺) or an electron (e⁻) to the crystal. At a given Fermi level each has its own stable charge, and electrons come and go at that level. A neutral defect is the lowest of its neutral state and its charged ones with their carriers given to the crystal, at the band's edge or self-trapped. Each charge has the lowest sites, shape and spin that were found for it, so a level may join states on unlike sites. Levels are thermodynamic. Stable charges, structures and unlabelled values are HSE06's. A level at or just beyond an edge is of a localised state, and may lie inside the real gap, above all where HSE06's is too narrow. Another functional's values are for the same charges, from its own valence band, and may lie outside its own gap. They're left out where no such state was obtained in it, or its lowest isn't counted. A state isn't counted if a carrier has over 30% of its weight spread on the far half of the atoms, so shallow, hydrogen-like levels are missing, and such a donor or acceptor shows as charged across the gap. Nor is one in which the host breaks down at an extreme charge, by joining its anions with more holes than the parts bring or by further atoms leaving their sites, though most that have a milder charge's shape do count, as do most pairs with v_O at +2. Such states weren't searched in full. A state's energy is its cell's less the perfect cell's, with its electrons exchanged at the valence band's top and no reservoir for its atoms. Its nearest atoms are in Å from its middle. An atom's moment is the spin in its share of the cell, which can be a neighbour's dangling bond's. A small v is a vacancy.", "notes_with_values_in_HSE06_unless_they_name_another_method": [], "band_gap_eV": {"HSE06": 1.14, "r2SCAN": 0.77}, "binding_energies": {"at_fixed_charge": [{"reaction": "Sb_Si(+1) + N_i(+1) → Sb_Si–N_i(+2)", "binding_eV": {"HSE06": 0.0, "r2SCAN": 0.03, "r2SCAN_in_the_large_cell": 0.04}}, {"reaction": "Sb_Si(+1) + N_i(0) → Sb_Si–N_i(+1)", "binding_eV": {"HSE06": 0.32, "r2SCAN": 0.34, "r2SCAN_in_the_large_cell": 0.33}}, {"reaction": "Sb_Si(+1) + N_i(-1) → Sb_Si–N_i(0)", "binding_eV": {"HSE06": 0.79, "r2SCAN": 0.74, "r2SCAN_in_the_large_cell": 0.73}}], "by_fermi_level_in_HSE06": [{"fermi_level": "the valence band's top", "reaction": "Sb_Si(+1) + N_i(+1) → Sb_Si–N_i(+2)", "binding_eV": {"HSE06": 0.0}}, {"fermi_level": "mid-gap", "reaction": "Sb_Si(+1) + N_i(0) + e⁻ → Sb_Si–N_i(0)", "binding_eV": {"HSE06": 0.5}}, {"fermi_level": "the conduction band's bottom", "reaction": "Sb_Si(+1) + N_i(-1) → Sb_Si–N_i(0)", "binding_eV": {"HSE06": 0.79}}], "between_neutral_defects_in_HSE06": {"binding_eV": {"HSE06": 1.07}, "with_their_carriers_in_the_crystal": ["Sb_Si(+1)"]}}, "stable_charges_in_HSE06": [2, 1, 0], "charge_transition_levels": [{"transition": "(+2/+1)", "above_valence_band_eV": {"HSE06": 0.17, "r2SCAN": -0.08, "r2SCAN_in_the_large_cell": -0.06}, "below_conduction_band_in_HSE06_eV": 0.97}, {"transition": "(+1/0)", "above_valence_band_eV": {"HSE06": 0.4, "r2SCAN": 0.17, "r2SCAN_in_the_large_cell": 0.18}, "below_conduction_band_in_HSE06_eV": 0.75}], "parts_alone": {"Sb_Si": {"stable_charges_in_HSE06": [1], "charge_transition_levels": []}, "N_i": {"stable_charges_in_HSE06": [1, 0, -1], "charge_transition_levels": [{"transition": "(+1/0)", "above_valence_band_eV": {"HSE06": 0.5, "r2SCAN": 0.23, "r2SCAN_in_the_large_cell": 0.24}, "below_conduction_band_in_HSE06_eV": 0.65}, {"transition": "(0/-1)", "above_valence_band_eV": {"HSE06": 0.86, "r2SCAN": 0.58, "r2SCAN_in_the_large_cell": 0.57}, "below_conduction_band_in_HSE06_eV": 0.28}]}}, "states": [{"method": "HSE06, with r²SCAN's change to the finer mesh in its energy", "charge": 2, "stable_for_fermi_levels_eV": [0.0, 0.17], "net_spin_μB": 0, "structure": "One N lies between the sites, with 3 Si at 1.69 to 1.79 Å. One Sb lies on a 4-fold site of Si, with 4 Si at 2.57 to 2.70 Å. Those two atoms are 3.80 Å apart.", "energy_eV": {"HSE06": -6235.229}, "of_which_Kumagai_Oba_correction_eV": 0.54, "nearest_atoms": ["N -0.52 -1.29 -1.29", "Sb 0.52 1.29 1.29", "Si 1.17 -1.24 -1.25", "Si -1.22 -0.16 -0.16", "Si -1.08 -2.50 -2.49", "Si 2.02 -0.02 2.92", "Si 2.02 2.93 -0.02", "Si -0.90 2.86 2.86", "Si -2.27 -4.03 -1.21", "Si -2.27 -1.21 -4.03"]}, {"method": "HSE06, with r²SCAN's change to the finer mesh in its energy", "charge": 1, "stable_for_fermi_levels_eV": [0.17, 0.4], "net_spin_μB": 1, "structure": "One N lies between the sites, with 3 Si at 1.73 to 1.77 Å. One Sb lies 0.30 Å from a 4-fold site of Si, with 4 Si at 2.57 to 2.67 Å. Those two atoms are 3.77 Å apart. Its largest moments, in μB, are 0.43 on Si and 0.11 on Si.", "energy_eV": {"HSE06": -6235.058}, "of_which_Kumagai_Oba_correction_eV": 0.171, "nearest_atoms": ["N -0.50 -1.29 -1.28", "Sb 0.50 1.29 1.28", "Si 1.18 -1.02 -1.01", "Si -1.21 -0.17 -0.16", "Si -1.03 -2.48 -2.48", "Si 2.02 -0.01 2.92", "Si 2.02 2.92 0.00", "Si -0.87 2.89 2.89", "Si -2.26 -1.21 -4.00", "Si -2.25 -4.01 -1.21"], "next_state_found": {"method": "HSE06, with r²SCAN's change to the finer mesh in its energy", "higher_by_eV": {"HSE06": 0.05}, "net_spin_μB": 1, "structure": "One N lies between the sites, with 3 Si at 1.73 to 1.78 Å. One Sb lies on a 4-fold site of Si, with 4 Si at 2.57 to 2.67 Å. Those two atoms are 3.81 Å apart. Its largest moments, in μB, are 0.46 on Si."}}, {"method": "HSE06, with r²SCAN's change to the finer mesh in its energy", "charge": 0, "stable_for_fermi_levels_eV": [0.4, 1.14], "net_spin_μB": 0, "structure": "One N lies between the sites, with 3 Si at 1.71 to 1.78 Å. One Sb lies on a 4-fold site of Si, with 4 Si at 2.53 to 2.79 Å. Those two atoms are 4.30 Å apart. Of the host's other atoms, these have drawn apart: Si–Si from 2.36 to 3.13 Å.", "energy_eV": {"HSE06": -6234.661}, "of_which_Kumagai_Oba_correction_eV": 0, "nearest_atoms": ["N 1.48 -1.48 -0.47", "Sb -1.48 1.48 0.47", "Si 2.63 -2.63 -1.00", "Si 1.01 -1.01 1.13", "Si 0.25 -0.25 -0.85", "Si -3.05 3.05 -0.77", "Si -0.09 2.93 2.08", "Si -2.93 0.09 2.08", "Si 1.24 -4.05 -2.19", "Si 4.06 -1.24 -2.19"], "next_state_found": {"method": "HSE06", "higher_by_eV": {"HSE06": 0.34}, "net_spin_μB": 0, "structure": "One N lies between the sites, with 3 Si at 1.74 to 1.76 Å. One Sb lies 0.51 Å from a 4-fold site of Si, with 5 Si at 2.56 to 2.90 Å. Those two atoms are 3.50 Å apart. Of the host's other atoms, these have drawn apart: Si–Si from 2.36 to 3.10 Å."}}], "search": {"charges_tried": [-2, -1, 0, 1, 2, 3, 4], "r2SCAN_relaxations_in_the_small_cell": 450, "r2SCAN_relaxations_in_the_main_cell": 35, "HSE06_relaxations": 12}, "host_crystal": {"lattice": "relaxed in r²SCAN", "primitive_cell_Å": ["0.0000 2.7221 -2.7221", "-2.7221 -2.7221 0.0000", "0.0000 2.7221 2.7221"], "atoms_Å": ["Si -2.0415 0.6805 -2.0416", "Si -0.6805 2.0416 2.0416"], "static_permittivity_in_r2SCAN_xx_yy_zz": [11.7, 11.7, 11.7], "supercells": {"small": {"atoms": 64, "nearest_image_Å": 10.9}, "main": {"atoms": 216, "nearest_image_Å": 16.3, "matrix": [[-3, -6, -3], [-3, 0, 3], [-3, 0, -3]], "k_point": [0.23, -0.23, -0.25]}, "large": {"atoms": 512, "nearest_image_Å": 21.8}}}, "run_times": ["search of many r²SCAN relaxations, four at a time, in the small cell, 11 runs (64 to 65 atoms): 256 to 1,070 s each on 16 vCPUs (AMD EPYC).", "r²SCAN relaxation, in the main cell, 36 runs: 70 to 485 s each on 8 vCPUs (AMD EPYC, Intel Xeon).", "HSE06 band edges, in the primitive cell (2 atoms): 7 s on 32 vCPUs (AMD EPYC).", "r²SCAN band edges, in the primitive cell, 2 runs (2 atoms): 6 to 14 s each on 32 vCPUs (AMD EPYC).", "HSE06 relaxation, in the main cell, 13 runs: 7 to 24 s each on one H100.", "r²SCAN single point, in the main cell on 2×2×2 k-points, 12 runs: 87 to 317 s each on 16 vCPUs (AMD EPYC).", "r²SCAN single point, in the main cell, 4 runs: 63 to 157 s each on 8 vCPUs (AMD EPYC).", "r²SCAN relaxation, in the large cell: 113 s on 32 vCPUs (AMD EPYC).", "r²SCAN relaxation, in the large cell, 3 runs: 9 to 17 s each on one H100."]}